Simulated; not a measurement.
{"formula": "Fe(H2PO4)2·2H2O", "space_group": "P2_1/c", "property": "phonon spectrum", "method": {"name": "harmonic phonons by finite displacements in r²SCAN+U+rVV10", "program": "The DFT code for the forces and phonopy 4.13 for the interpolation, with our own scripts for the force constants and sums", "known_error": "In our tests of r²SCAN on magnetic insulators, mostly with a U, the highest optical frequency at Γ, without any longitudinal shift, was typically 1% from the measured one and at worst 35% (17 crystals), and the entropy, which lacks the spins' part, up to 22% too low (4)."}, "notes": ["The force constants are from frozen waves at 8 distinct wavevectors, on a superlattice that is at least 10 Å across.", "The LO–TO splitting is from Born charges and ε∞ found by perturbation theory with PBEsol+U, on the crystal as relaxed in PBEsol+U, with a U of 3.5 eV on Fe, so the longitudinal modes and the highest frequency are less sure than the rest.", "The optical frequencies at Γ are without the shift of the longitudinal modes.", "The sums over the modes are given whether or not the crystal survives to each temperature, and leave out anharmonicity, thermal expansion and the spins' part.", "An instability between the calculated wavevectors could be missed, as could a weak one to a uniform strain.", "The Debye temperature is that of a Debye spectrum with the same mean frequency, and can lie far from the usual one, which rests on the sound waves.", "The dispersion's lines are in the reciprocal axes of the conventional cell, and run from Γ up to the wave that doubles the primitive cell. A point with * is interpolated, which is least sure for the lowest branches, and can make a real mode imaginary. At ζ = 0 the longitudinal modes have their shift for that direction. Only the lowest and the highest modes are listed, and … stands for the rest.", "Wavevectors q are in the reciprocal axes of the conventional cell.", "The remaining notes are on the crystal's structure and ground state.", "In our tests on oxides, the gap in r²SCAN with a U missed measured ones by 0.5 eV on average, and was about as often too wide as too narrow.", "r²SCAN+U+rVV10 can choose the wrong magnetic order, or give one to a crystal that really has none."], "caution": "Some of these results are doubtful; see the notes after them.", "structure": {"cell": {"a": 5.267, "b": 9.972, "c": 8.634, "beta": 124.17}, "sites": [["Fe", "2a", 0, 0, 0], ["H", "4e", 0.1207, 0.2226, 0.5043], ["H", "4e", 0.3978, 0.5757, 0.3321], ["H", "4e", 0.4067, 0.047, 0.7247], ["H", "4e", 0.4529, 0.61, 0.0988], ["P", "4e", 0.0938, 0.7157, 0.8419], ["O", "4e", 0.0248, 0.17, 0.8544], ["O", "4e", 0.1338, 0.6333, 0.369], ["O", "4e", 0.1386, 0.1675, 0.6092], ["O", "4e", 0.4063, 0.6422, 0.9761], ["O", "4e", 0.4799, 0.0357, 0.2114]], "relaxed_in": "r²SCAN+U+rVV10 (U = 2.5 eV on Fe)", "starting_structure": "a calculated one from the Materials Project"}, "values": {"has_imaginary_modes": false, "highest_frequency_cm-1": 3418, "optical_frequencies_at_gamma_cm-1": [67, 80, 81, 84, 86, 97, 97, 98, 103, 111, 128, 136, 136, 148, 154, 155, 159, 161, 181, 198, 199, 206, 209, 242, 244, 246, 250, 254, 254, 268, 282, 289, 295, 299, 319, 323, 352, 357, 367, 373, 374, 397, 400, 407, 410, 436, 457, 488, 495, 499, 499, 503, 519, 519, 519, 552, 554, 569, 570, 611, 625, 630, 633, 702, 711, 724, 737, 883, 884, 890, 891, 897, 911, 928, 928, 944, 952, 960, 961, 969, 971, 971, 974, 985, 988, 993, 996, 1033, 1053, 1061, 1104, 1107, 1108, 1122, 1128, 1209, 1210, 1212, 1216, 1241, 1245, 1295, 1336, 1671, 1674, 1677, 1678, 2716, 2718, 2784, 2805, 3043, 3051, 3064, 3088, 3203, 3210, 3215, 3251, 3365, 3366, 3383, 3384], "highest_longitudinal_frequency_at_gamma_cm-1": 3418, "frequencies_at_zone_boundary_cm-1": {"q = (0, 1/2, 0)": [44, 44, 61, 61, 78, 78, 88, 88, 98, 98, 103, 103, 108, 108, 126, 126, 144, 144, 160, 160, 173, 173, 193, 193, 223, 223, 243, 243, 249, 249, 264, 264, 278, 278, 286, 286, 305, 305, 346, 346, 366, 366, 381, 381, 391, 391, 407, 407, 449, 449, 492, 492, 499, 499, 517, 517, 521, 521, 555, 555, 571, 571, 621, 621, 630, 630, 707, 707, 734, 734, 886, 886, 893, 893, 905, 905, 928, 928, 949, 949, 961, 961, 966, 966, 975, 975, 991, 991, 992, 992, 1042, 1042, 1102, 1102, 1117, 1117, 1124, 1124, 1210, 1210, 1213, 1213, 1244, 1244, 1332, 1332, 1672, 1672, 1679, 1679, 2717, 2717, 2812, 2812, 3046, 3046, 3078, 3078, 3207, 3207, 3251, 3251, 3374, 3374, 3384, 3384], "q = (0, 0, 1/2)": [56, 56, 69, 69, 79, 79, 89, 89, 103, 103, 118, 118, 120, 120, 126, 126, 136, 136, 159, 159, 164, 164, 203, 203, 211, 211, 237, 237, 240, 240, 274, 274, 282, 282, 293, 293, 303, 303, 338, 338, 360, 360, 375, 375, 386, 386, 423, 423, 430, 430, 494, 494, 501, 501, 525, 525, 539, 539, 552, 552, 555, 555, 621, 621, 633, 633, 710, 710, 725, 725, 884, 884, 895, 895, 901, 901, 926, 926, 957, 957, 965, 965, 967, 967, 971, 971, 978, 978, 995, 995, 1063, 1063, 1086, 1086, 1107, 1107, 1152, 1152, 1214, 1214, 1215, 1215, 1269, 1269, 1295, 1295, 1672, 1672, 1678, 1678, 2760, 2760, 2780, 2780, 3053, 3053, 3112, 3112, 3209, 3209, 3234, 3234, 3366, 3366, 3391, 3391], "q = (0, 1/2, 1/2)": [59, 59, 65, 65, 75, 75, 93, 93, 96, 96, 111, 111, 113, 113, 130, 130, 143, 143, 164, 164, 183, 183, 192, 192, 212, 212, 223, 223, 250, 250, 273, 273, 280, 280, 286, 286, 310, 310, 343, 343, 358, 358, 371, 371, 388, 388, 425, 425, 429, 429, 493, 493, 501, 501, 524, 524, 542, 542, 548, 548, 559, 559, 623, 623, 631, 631, 711, 711, 724, 724, 886, 886, 890, 890, 905, 905, 924, 924, 957, 957, 963, 963, 970, 970, 971, 971, 976, 976, 996, 996, 1061, 1061, 1084, 1084, 1118, 1118, 1142, 1142, 1215, 1215, 1215, 1215, 1278, 1278, 1288, 1288, 1672, 1672, 1678, 1678, 2764, 2764, 2774, 2774, 3054, 3054, 3098, 3098, 3224, 3224, 3226, 3226, 3375, 3375, 3383, 3383], "q = (1/2, 0, 0)": [62, 70, 75, 77, 84, 97, 104, 106, 108, 109, 114, 117, 121, 124, 128, 140, 146, 151, 158, 159, 170, 172, 175, 199, 204, 210, 224, 234, 258, 259, 265, 269, 277, 278, 285, 301, 323, 329, 340, 341, 352, 358, 367, 386, 392, 399, 408, 417, 422, 452, 476, 483, 506, 511, 514, 518, 518, 528, 550, 559, 560, 564, 607, 618, 631, 643, 712, 719, 722, 731, 879, 884, 892, 893, 898, 899, 926, 929, 942, 943, 950, 963, 967, 970, 975, 982, 988, 1001, 1004, 1014, 1055, 1063, 1066, 1070, 1106, 1111, 1126, 1136, 1206, 1215, 1215, 1223, 1251, 1253, 1293, 1309, 1674, 1678, 1680, 1687, 2717, 2724, 2791, 2796, 3042, 3047, 3063, 3102, 3208, 3230, 3242, 3250, 3366, 3368, 3374, 3393], "q = (1/2, 1/2, 0)": [66, 66, 79, 79, 85, 85, 101, 101, 115, 115, 120, 120, 123, 123, 132, 132, 151, 151, 159, 159, 164, 164, 181, 181, 220, 220, 234, 234, 252, 252, 258, 258, 277, 277, 299, 299, 325, 325, 340, 340, 356, 356, 379, 379, 391, 391, 409, 409, 441, 441, 480, 480, 508, 508, 515, 515, 525, 525, 552, 552, 564, 564, 613, 613, 637, 637, 717, 717, 726, 726, 883, 883, 891, 891, 899, 899, 926, 926, 947, 947, 957, 957, 966, 966, 973, 973, 1002, 1002, 1008, 1008, 1052, 1052, 1070, 1070, 1118, 1118, 1125, 1125, 1209, 1209, 1221, 1221, 1252, 1252, 1301, 1301, 1676, 1676, 1683, 1683, 2720, 2720, 2795, 2795, 3043, 3043, 3082, 3082, 3218, 3218, 3248, 3248, 3370, 3370, 3382, 3382], "q = (1/2, 0, 1/2)": [70, 70, 85, 85, 87, 87, 102, 102, 109, 109, 118, 118, 126, 126, 133, 133, 149, 149, 158, 158, 164, 164, 205, 205, 219, 219, 226, 226, 240, 240, 270, 270, 290, 290, 294, 294, 300, 300, 336, 336, 355, 355, 379, 379, 387, 387, 416, 416, 430, 430, 496, 496, 510, 510, 525, 525, 533, 533, 548, 548, 556, 556, 621, 621, 630, 630, 715, 715, 729, 729, 882, 882, 895, 895, 897, 897, 936, 936, 943, 943, 956, 956, 961, 961, 982, 982, 999, 999, 1016, 1016, 1051, 1051, 1067, 1067, 1108, 1108, 1121, 1121, 1209, 1209, 1220, 1220, 1275, 1275, 1285, 1285, 1674, 1674, 1687, 1687, 2756, 2756, 2766, 2766, 3053, 3053, 3067, 3067, 3218, 3218, 3246, 3246, 3366, 3366, 3383, 3383], "q = (1/2, 1/2, 1/2)": [74, 74, 81, 81, 85, 85, 106, 106, 106, 106, 114, 114, 124, 124, 135, 135, 140, 140, 165, 165, 190, 190, 191, 191, 207, 207, 229, 229, 261, 261, 263, 263, 276, 276, 296, 296, 301, 301, 338, 338, 355, 355, 376, 376, 388, 388, 418, 418, 430, 430, 498, 498, 506, 506, 523, 523, 535, 535, 548, 548, 557, 557, 621, 621, 630, 630, 715, 715, 730, 730, 883, 883, 890, 890, 900, 900, 935, 935, 949, 949, 953, 953, 967, 967, 971, 971, 1006, 1006, 1012, 1012, 1054, 1054, 1063, 1063, 1113, 1113, 1119, 1119, 1209, 1209, 1221, 1221, 1276, 1276, 1283, 1283, 1674, 1674, 1687, 1687, 2756, 2756, 2766, 2766, 3058, 3058, 3061, 3061, 3220, 3220, 3245, 3245, 3370, 3370, 3380, 3380]}, "dispersion_cm-1": {"(ζ, 0, 0)": {"ζ = 0": [0, 0, 0, 67, 80, 81, 85, 86, 97, 98, 98, 103, 111, 128, 136, 143, 148, 154, "…", 3278, 3365, 3366, 3384, 3416], "ζ = 1/4*": [41, 55, 68, 78, 80, 87, 88, 89, 97, 104, 105, 113, 115, 117, 134, "…", 3262, 3367, 3367, 3380, 3404], "ζ = 1/2": [62, 70, 75, 77, 84, 97, 104, 106, 108, 109, 114, 117, 121, 124, 128, "…", 3250, 3366, 3368, 3374, 3393]}, "(0, ζ, 0)": {"ζ = 0": [0, 0, 0, 67, 80, 81, 84, 86, 97, 97, 98, 103, 111, 128, 136, 136, 151, "…", 3260, 3366, 3383, 3384, 3391], "ζ = 1/4*": [24, 32, 52, 59, 75, 78, 85, 91, 95, 97, 97, 105, 106, 124, 130, "…", 3256, 3368, 3381, 3383, 3389], "ζ = 1/2": [44, 44, 61, 61, 78, 78, 88, 88, 98, 98, 103, 103, 108, 108, 126, 126, 144, 144, 160, 160, 173, 173, 193, 193, 223, 223, 243, 243, 249, 249, "…", 3078, 3078, 3207, 3207, 3251, 3251, 3374, 3374, 3384, 3384]}, "(0, 0, ζ)": {"ζ = 0": [0, 0, 0, 67, 80, 81, 85, 86, 97, 98, 99, 103, 111, 128, 136, 137, 148, "…", 3259, 3365, 3366, 3384, 3406], "ζ = 1/4*": [32, 42, 65, 68, 73, 81, 82, 93, 95, 102, 106, 108, 110, 123, 124, "…", 3251, 3365, 3366, 3386, 3400], "ζ = 1/2": [56, 56, 69, 69, 79, 79, 89, 89, 103, 103, 118, 118, 120, 120, 126, 126, 136, 136, 159, 159, 164, 164, 203, 203, 211, 211, 237, 237, 240, 240, "…", 3112, 3112, 3209, 3209, 3234, 3234, 3366, 3366, 3391, 3391]}}, "density_of_states": {"bin_width_cm-1": 200, "percent_of_modes": [19, 18, 13, 6, 15, 8, 6, 0, 3, 0, 0, 0, 0, 3, 0, 3, 6, 0]}, "mean_frequency_cm-1": 929, "mean_frequency_by_element_cm-1": {"Fe": 195, "H": 1643, "P": 633, "O": 490}, "debye_temperature_of_the_mean_frequency_K": 1781, "widest_gap_cm-1": 1026, "branch_groups": [{"branches": 50, "range_cm-1": [0, 457], "kinetic_energy_percent": {"O": 75, "Fe": 12}}, {"branches": 12, "range_cm-1": [476, 578], "kinetic_energy_percent": {"O": 72, "P": 19}}, {"branches": 4, "range_cm-1": [607, 643], "kinetic_energy_percent": {"H": 85, "O": 13}}, {"branches": 4, "range_cm-1": [702, 737], "kinetic_energy_percent": {"H": 93}}, {"branches": 20, "range_cm-1": [879, 1019], "kinetic_energy_percent": {"H": 57, "O": 33, "P": 10}}, {"branches": 8, "range_cm-1": [1033, 1187], "kinetic_energy_percent": {"O": 56, "P": 32, "H": 13}}, {"branches": 4, "range_cm-1": [1206, 1224], "kinetic_energy_percent": {"H": 86}}, {"branches": 4, "range_cm-1": [1241, 1336], "kinetic_energy_percent": {"H": 77, "O": 14}}, {"branches": 4, "range_cm-1": [1671, 1690], "kinetic_energy_percent": {"H": 93}}, {"branches": 4, "range_cm-1": [2716, 2826], "kinetic_energy_percent": {"H": 93}}, {"branches": 4, "range_cm-1": [3042, 3191], "kinetic_energy_percent": {"H": 94}}, {"branches": 4, "range_cm-1": [3203, 3282], "kinetic_energy_percent": {"H": 93}}, {"branches": 4, "range_cm-1": [3365, 3418], "kinetic_energy_percent": {"H": 95}}], "zero_point_energy_meV_per_atom": 172.7, "vibrational_free_energy_meV_per_atom": {"50 K": 173, "100 K": 171, "200 K": 165, "298 K": 155, "600 K": 98, "1000 K": -19}, "vibrational_entropy_J_per_K_mol_atoms": {"50 K": 1.0, "100 K": 3.4, "200 K": 8.3, "298 K": 12.5, "600 K": 23.0, "1000 K": 32.9}, "isochoric_heat_capacity_J_per_K_mol_atoms": {"50 K": 2.2, "100 K": 5.0, "200 K": 9.2, "298 K": 12.2, "600 K": 17.7, "1000 K": 20.7}, "isochoric_specific_heat_at_298_K_J_per_g_K": 0.898, "mean_on_site_force_constant_N_per_m": {"Fe": 164, "H": 225, "P": 1052, "O": 441}, "rms_displacement_along_one_axis_at_298_K_Å": {"Fe": 0.095, "H": 0.164, "P": 0.098, "O": 0.128}, "rms_displacement_along_one_axis_at_0_K_Å": {"Fe": 0.045, "H": 0.13, "P": 0.046, "O": 0.067}, "rms_displacement_by_axis_at_298_K_Å": {"Fe": {"a": 0.098, "b": 0.087, "c": 0.091}, "H": {"a": 0.164, "b": 0.165, "c": 0.157}, "P": {"a": 0.1, "b": 0.092, "c": 0.083}, "O": {"a": 0.125, "b": 0.125, "c": 0.116}}}, "ground_state": {"method": "r²SCAN+U+rVV10", "program": "dft", "energy_above_hull_meV_per_atom": 0, "magnetic_order": "antiferromagnetic"}, "notes_on_the_results": {"notes": ["The zone's boundary is listed only where a wave doubles the cell. The softest mode there has 62% of its kinetic energy on O, 21% on P and 14% on Fe, and moves the atoms mostly along a. O moves furthest.", "The displacements are rough, since they rest on long waves that slide layers, chains or molecules past one another.", "The forces are those of its calculated antiferromagnetic order at 0 K."]}, "run_times": {"this_property": ["r²SCAN+U+rVV10 single point, 296 runs (spin-polarised): from 23 s (42 atoms, 32 k-points) to 2.0 min (84 atoms, 16 k-points) on 16 vCPUs (AMD EPYC), summing to 4.8 h.", "PBEsol+U single point, 2 runs (42 atoms, 36 k-points, spin-polarised): 13 s each on 16 vCPUs (AMD EPYC).", "PBEsol+U search for the lowest filling of the orbitals (42 atoms, 8 k-points, spin-polarised, light settings): 26 s on 4 vCPUs (AMD EPYC).", "PBEsol+U relaxation, 2 runs (42 atoms, spin-polarised): 37 s (108 k-points, 2 steps) and 44 s (36 k-points, 12 steps) on 16 vCPUs (AMD EPYC).", "PBEsol+U single point with band energies, 2 runs (42 atoms, 108 k-points, spin-polarised): 34 s (bands at 37 k-points) and 46 s (bands at 108 k-points) on 16 vCPUs (AMD EPYC).", "PBEsol+U DFPT permittivity and Born charges with their ground state (42 atoms, 36 k-points, further k-points of its own for the field's response, spin-polarised): 3.9 min on 16 vCPUs (AMD EPYC).", "phonopy, phonon spectrum and thermal properties from given force constants (42 atoms): 16 s on 4 vCPUs (AMD EPYC).", "phonopy, phonon density of states from given force constants (42 atoms): 6 s on 4 vCPUs (AMD EPYC).", "phonopy, phonon dispersion from given force constants (42 atoms): 2 s on 4 vCPUs (AMD EPYC).", "Together these used 78 vCPU-hours."]}}